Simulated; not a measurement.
{"formula": "KYbSe2", "space_group": "R-3m", "property": "magnetic moments under pressure", "method": {"name": "r²SCAN+rVV10, from cells of slightly less and more volume with the shape and atoms relaxed, at 0 K", "program": "dft", "known_error": "In our tests of r²SCAN on three strongly magnetic metals, the net moment's fall with pressure was within 12% of the measured one in two of them, but three times too small in YFe₂, and in 29 crystals whose d ln m/d ln V was 1 or more, another meta-GGA found no magnetic order in half, and typically differed by a factor of two in the rest."}, "notes": ["The values leave out spin–orbit coupling.", "The remaining notes are on the crystal's structure and ground state.", "r²SCAN binds trivalent Yb too weakly, by about 0.6 eV for each Yb atom beyond its usual error, and divalent YbCl₂ by 0.4, in our tests against measurement. It also puts Yb's filled 4f levels too high, which narrows the gap of a compound of divalent Yb or closes it.", "r²SCAN+rVV10 can give a metal moments that are too large, or that the real one lacks, and can choose the wrong order."], "caution": "The crystal's structure or ground state is in some doubt; see the notes after the results.", "values": {"log_moment_slope_with_log_volume": -0.11, "hydrostatic_bulk_modulus_GPa": 39.5}, "structure": {"cell": {"a": 4.158, "c": 22.481}, "sites": [["K", "3a", 0, 0, 0], ["Yb", "3b", 0, 0, 0.5], ["Se", "6c", 0, 0, 0.2346]], "relaxed_in": "r²SCAN+rVV10", "starting_structure": "a measured one from the Crystallography Open Database"}, "ground_state": {"method": "r²SCAN+rVV10", "program": "dft", "energy_above_hull_meV_per_atom": 0, "magnetic_order": "antiferromagnetic"}, "notes_on_the_results": {"notes": ["With 2% less and more volume (steps of 0.02 in ln V), and the shape and atoms relaxed, in the same magnetic order, the pressure changes by +0.82 and −0.75 GPa, which is a bulk modulus of 39.5 GPa. Each 1% of volume changes a by 0.31% and c by 0.38%.", "The integral of the spin density's size, which is 0.20 μB per atom, changes by +0.21% when squeezed and by −0.22% when stretched, so d ln m/d ln V is −0.11.", "The remaining notes are on the crystal's structure and ground state.", "With an open 4f shell on Yb, the crystal may really have a gap: in our tests r²SCAN left none in NaYbS₂, to which HSE06 gave 2.2 eV."]}, "run_times": {"this_property": ["r²SCAN+rVV10 relaxation in a fixed cell, 7 runs (8 atoms, 432 k-points, spin-polarised): from 86 s (1 step) to 3.5 min (4 steps) on 16 vCPUs (AMD EPYC), summing to 19 min."]}}